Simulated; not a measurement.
{"formula": "CaGeO3", "space_group": "Pnma", "property": "point defect", "of": {"defect": "N on O's site", "site": ["O", "8d", 0.2145, 0.5351, 0.7136]}, "method": {"name": "HSE06 supercell at one k-point, with the atoms held where r²SCAN left them after a search in PBEsol, and corrected for its size", "program": "VASP 6.6.1, with our DFT code for the band gap and the permittivities, and pydefect 0.10.1 for the correction", "known_error": "Only two deep acceptors' levels were checked, which were 0.06 and 0.13 eV deeper than measured."}, "notes": ["Charges from +1 to −1 were calculated, in a supercell of 80 atoms whose images lie 10.5 Å apart. There, at one mean-value k-point, away from Γ, VASP relaxed twelve defect structures with PBEsol, and then, with r²SCAN, the best at each charge that the defect held. A relaxation stops, often at its first step in the second functional, once it is predicted to gain under 4 meV more in the first or 8 meV in the second, and that gain is counted. One that runs out of steps may have up to 50 meV left. The size correction (after Kumagai and Oba) uses a static permittivity of 17.1 to 19.0 by axis. Of two sites it is on the one that is lowest at a charge of −1, by 0.02 eV in PBEsol. Its other charges were started only there, and on another site its levels may differ.", "Each charge's spin was chosen at a k-point that splits degenerate levels, and in PBEsol unless another came close there, so a higher one may be the true one. Only the nearest neighbours are listed, so longer bonds may be left out.", "The remaining notes are on the crystal's structure and ground state.", "A real form can lie above another if it is made at high pressure or temperature. DFT can also misrank two forms, as r²SCAN puts rutile above anatase, and hcp Co above bcc.", "The gap in r²SCAN is typically 20 to 30% too narrow, by our tests."], "caution": "Some of these results are doubtful; see the notes after them.", "structure": {"cell": {"a": 5.285, "b": 7.449, "c": 5.261}, "sites": [["Ca", "4c", 0.035, 0.25, 0.493], ["Ge", "4a", 0, 0, 0], ["O", "4c", 0.4882, 0.25, 0.5676], ["O", "8d", 0.2145, 0.5351, 0.7136]], "relaxed_in": "r²SCAN", "starting_structure": "a calculated one from the Materials Project"}, "values": {"host_band_gap_eV": 3.88, "stable_charges": [1, 0, -1], "transition_levels": [{"charges": "+1/0", "above_valence_band_eV": 1.35, "below_conduction_band_eV": 2.53}, {"charges": "0/-1", "above_valence_band_eV": 2.21, "below_conduction_band_eV": 1.67}]}, "ground_state": {"method": "r²SCAN", "program": "our DFT code", "energy_above_hull_meV_per_atom": 65, "magnetic_order": "none"}, "notes_on_the_results": {"notes": ["VASP then ran HSE06 on three of the defect's structures and on the perfect cell, with the atoms held. Those are the states that were stable in r²SCAN or might become so, and the hybrid hasn't tested any other charge. The valence-band top is the perfect cell's highest level, moved by r²SCAN's step from its k-point to the true top, and the gap of 3.9 eV is HSE06's by our DFT code.", "As the Fermi level rises through the gap, the defect's charge goes from +1 to 0, then −1. (+1/0) lies 1.35 eV above the valence-band top and 2.53 eV below the conduction-band bottom. (0/−1) lies 2.21 eV above the valence-band top and 1.67 eV below the conduction-band bottom.", "Counting from the valence-band top, the study from r²SCAN's energies, in the same gap, has (+1/0) at 1.45 eV; (0/−1) at 2.30 eV.", "At a charge of −1, it has 2 Ge at 1.83 Å and 3 Ca at 2.32 to 2.55 Å, where O had 2 Ge at 1.90 Å and 3 Ca at 2.34 to 2.60 Å. At a charge of 0, with one unpaired electron and 75% of the atoms' spin on one N, it has 2 Ge at 1.92 Å and 3 Ca at 2.44 to 2.61 Å, where O had 2 Ge at 1.90 Å and 3 Ca at 2.34 to 2.60 Å. At a charge of +1, with two unpaired electrons and 73% of the atoms' spin on one N, it has 2 Ge at 1.99 Å and 3 Ca at 2.58 to 2.69 Å, where O had 2 Ge at 1.90 Å and 3 Ca at 2.34 to 2.60 Å.", "HSE06 often makes so wide a gap too narrow, by a few tenths of an eV or, in the widest, by over 2 eV, so levels may lie further from one edge or both than is given, and one just inside the true gap may be missed.", "The remaining notes are on the crystal's structure and ground state.", "The crystal lies 65 meV per atom above another structure of this formula, one from the Materials Project in space group I4_1/a."]}, "run_times": {"this_property": ["Our DFT code, r²SCAN single point (20 atoms, 54 k-points): 9 s on 4 vCPUs (AMD EPYC).", "Our DFT code, HSE06 single point (20 atoms, 54 k-points): 46 s on 16 vCPUs (AMD EPYC).", "Our DFT code, r²SCAN single point with band energies (20 atoms, 96 k-points, bands at 4 k-points): 15 s on 4 vCPUs (AMD EPYC).", "Our DFT code, r²SCAN DFPT Γ-point phonons, permittivity and Born charges with their ground state (20 atoms, 72 k-points, further k-points of its own for the field's response): 61 s on 16 vCPUs (AMD EPYC).", "pydefect, finite-size charge corrections, 13 runs: 2 s each on 4 vCPUs, summing to 26 s.", "Its runs, timed or not, include those on the perfect crystal, and the semilocal search for the defect's structures."]}}